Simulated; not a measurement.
{"formula": "Sc2NiCu", "space_group": "P4/mmm", "property": "electric field gradients and quadrupole couplings", "method": {"name": "r²SCAN", "program": "our DFT code", "known_error": "In our tests on 74 crystals, 83 quadrupole couplings of various elements lay typically 10% from the measured ones, and within 25% four times in five, though small ones can be far off."}, "notes": ["The gradients are for atoms at rest. Vzz is the tensor's principal value of largest size. A coupling is the size of eQVzz/h, for the isotope's tabulated quadrupole moment Q (Stone, IAEA, INDC(NDS)-0833, 2021).", "The gradient at Ni is less sure than the known error says. In our repeats of gradients over 0.3 × 10²¹ V/m² that passed our other checks, our DFT code's and VASP's sizes differed by over a quarter at 17 of 48 sites of Ni and 12 of 44 of Ir, against 4% of all others."], "caution": "Some of these results are doubtful; see the notes after them.", "values": {"sites": {"Sc": {"Vzz_1e21_V_per_m2": 0.34, "asymmetry": 0.99, "isotope": "45Sc", "quadrupole_coupling_size_MHz": 1.83, "highest_NQR_line_MHz": 0.352}, "Ni": {"Vzz_1e21_V_per_m2": 0.19, "asymmetry": 0.0, "isotope": "61Ni", "quadrupole_coupling_size_MHz": 0.746, "highest_NQR_line_MHz": 0.373}, "Cu": {"Vzz_1e21_V_per_m2": -0.24, "asymmetry": 0.0, "Vzz_axis": "along c", "isotope": "63Cu", "quadrupole_coupling_size_MHz": 1.27, "highest_NQR_line_MHz": 0.636}}}, "structure": {"cell": {"a": 4.514, "c": 3.187}, "sites": [["Sc", "2e", 0, 0.5, 0.5], ["Ni", "1a", 0, 0, 0], ["Cu", "1c", 0.5, 0.5, 0]], "relaxed_in": "r²SCAN", "starting_structure": "a calculated one from the Alexandria database"}, "ground_state": {"method": "r²SCAN", "program": "our DFT code", "energy_above_hull_meV_per_atom": 9, "magnetic_order": "none"}, "notes_on_the_results": {"notes": ["At Cu, a coarser mesh of k-points changes the gradient by 8%.", "By Löwdin's projections, Cu's d orbitals hold 9.68 electrons, and dxy + dx²−y² − (dxz + dyz)/2 − dz² is 0.00, with z along the axis of Vzz. These counts move charge from anions to cations, so they compare only between sites with like neighbours, and to about 0.03 electron. A positive imbalance makes Vzz more positive, but uneven p orbitals, which aren't counted, often outweigh it.", "At Sc and Ni, a coarser mesh of k-points may change the gradient by up to a quarter, or by 0.04 × 10²¹ V/m² where it is small.", "Where the asymmetry is near 1, Vzz's sign and axis say little."]}, "run_times": {"this_property": ["Our DFT code, r²SCAN single point with electric field gradients (4 atoms, 15,876 k-points): 19 s on 16 vCPUs (AMD EPYC).", "Our DFT code, r²SCAN single point with electric field gradients (4 atoms, 5,832 k-points): 35 s on 4 vCPUs (Intel Xeon).", "Our DFT code, r²SCAN single point (4 atoms, 3,328 k-points): 29 s on 4 vCPUs (Intel Xeon).", "Together these used 9.3 vCPU-minutes."]}}